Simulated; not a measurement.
{"formula": "ScCl3", "space_group": "R-3", "property": "relaxed structure and ground state", "method": {"name": "LAK", "program": "VASP 6.6.1", "in_general": "The crystal is relaxed with density functional theory in VASP, a plane-wave PAW code, using LAK, a meta-GGA functional, with spin. DFT starts from a learned potential's guess (PET-MAD or PET-OMat) where that lies near the starting structure, and from the starting structure too where the guess goes far. A few collinear magnetic orders are tried wherever a moment survives, and the relaxation keeps the starting symmetry unless such an order lowers it. All this is at 0 K, for perfectly ordered crystals, without zero-point energy, spin–orbit coupling, a Hubbard U or long-range dispersion forces. VASP gives the energies, forces and stresses, and our own optimiser moves the atoms and the cell, with the stress corrected for the finite cutoff."}, "structure": {"cell": {"a": 6.427, "c": 17.574}, "sites": [["Sc", "6c", 0, 0, 0.1666], ["Cl", "18f", -0.0004, 0.3586, 0.5806]], "relaxed_in": "LAK", "starting_structure": "a measured one from the Crystallography Open Database", "before_relaxation": {"space_group": "R-3", "cell": {"a": 6.378, "c": 17.79}, "sites": [["Sc", "6c", 0, 0, 0.1667], ["Cl", "18f", 0.001, 0.3457, 0.5791]]}}, "values": {"volume_Å3_per_atom": 26.19, "density_g_per_cm3": 2.4, "formation_energy_eV_per_atom": -2.517, "band_gap_eV": 4.23, "least_direct_gap_eV": 4.4, "magnetic_order": "none"}, "measured": ["Measured at 293 K: a = 6.378 Å and c = 17.790 Å (Acta Chemica Scandinavica, 1994; COD 1558410). The relaxed volume is 0.3% larger. In the measured cell, the relaxed fractional coordinates put every atom within 0.10 Å of its measured place."], "notes_on_the_results": {"notes": ["Relaxed ScCl₃: space group R-3, 8 atoms in the primitive cell, 26.19 Å³ per atom, 2.40 g/cm³", "Neighbours: Sc has 6 Cl (3 at 2.50 and 3 at 2.51 Å) [ScCl₆ octahedron, angles 84 to 94°]. Cl has 2 Sc at 2.50 and 2.51 Å (96° apart). The shortest Sc–Sc distance is 3.71 Å.", "The strongest bonds, judged by their lengths, form layers, and the shortest contact between those is Cl–Cl at 3.66 Å.", "Formation energy: −2.517 eV per atom, from hcp Sc (space group P6_3/mmc, ferromagnetic in LAK, unlike the real metal) and Cl₂ molecules.", "Magnetism: no moments survive from a start with parallel spins.", "Band gap (LAK): 4.23 eV, indirect, from Γ to a point near k = (0.5, −0.04, 0.07). The least direct gap is 4.40 eV, at a point near k = (0.4, −0.2, 0.16). Here k is in the reciprocal axes of the conventional cell."]}, "run_times": {"this_calculation": ["VASP, LAK single point (8 atoms, 25 k-points, spin-polarised, light settings): 46 s on 4 vCPUs (AMD EPYC).", "The learned potential PET-OMat, finite-difference Hessian to precondition DFT's relaxation, 2 runs (8 atoms): 8 to 10 s each on 4 vCPUs (AMD EPYC).", "VASP, LAK relaxation (8 atoms, 25 k-points, 5 steps): 2.9 min on 4 vCPUs (AMD EPYC).", "VASP, LAK relaxation (8 atoms, 100 k-points, 3 steps): 3.2 min on 16 vCPUs (AMD EPYC).", "VASP, LAK single point with band energies (8 atoms, 4×4×4 k-mesh, bands at 162 k-points): 7.7 min on 4 vCPUs (AMD EPYC).", "Together these used 98 vCPU-minutes."]}}